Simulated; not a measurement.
{"series": "Ions by the loss of H from MH2Et, in the gas", "what_changes": "the central atom, M", "about": "These values are gathered from the members' own records, and the series may have further members that aren't given here. A pair of members is compared in the methods that have both. The methods disagree on it if two put it in opposite orders, each by more than any stated margin, and it's otherwise too close to tell if one is within that margin. Signs are counted likewise. A percentage is null where the mean size is within the margin. Agreement between methods doesn't show that they're right.", "quantities": [{"quantity": "the threshold at 0 K of dissociative attachment, with the electron on what is lost, in eV", "methods_and_checks": ["A threshold is the least energy that an electron has to bring for the parts at rest, with no barrier or resonance calculated, and a negative one means that the step gives out energy. Single points in PySCF, in a triple-zeta basis with diffuse functions (quadruple zeta for CCSD(T)), on ωB97X-D3(BJ) structures, with a shared spin–orbit shift and, unless the value is vertical, zero-point energy. A member may never have been made. Each ion has the lowest form that any start reached. Other isomers weren't searched for, and may lie lower. Thresholds of attachment aren't checked against measurements."], "members": [{"member": "e⁻ + BH2Et → BHEt + H⁻", "ωB97M-V": 3.71, "PBE0-D3(BJ)": 3.67, "r²SCAN-D4": 3.54, "B2GP-PLYP-D3(BJ)": 3.85, "CCSD(T)": 3.71}, {"member": "e⁻ + AlH2Et → AlHEt + H⁻", "ωB97M-V": 2.89, "PBE0-D3(BJ)": 2.79, "r²SCAN-D4": 2.74, "B2GP-PLYP-D3(BJ)": 3.0, "CCSD(T)": 2.88}, {"member": "e⁻ + GaH2Et → GaHEt + H⁻", "ωB97M-V": 2.64, "PBE0-D3(BJ)": 2.68, "r²SCAN-D4": 2.62, "B2GP-PLYP-D3(BJ)": 2.83, "CCSD(T)": 2.71}, {"member": "e⁻ + InH2Et → InHEt + H⁻", "ωB97M-V": 2.28, "PBE0-D3(BJ)": 2.29, "r²SCAN-D4": 2.2, "B2GP-PLYP-D3(BJ)": 2.4, "CCSD(T)": 2.29}, {"member": "e⁻ + SiH2Et → SiHEt + H⁻", "ωB97M-V": 1.99, "PBE0-D3(BJ)": 2.35, "r²SCAN-D4": 2.41, "B2GP-PLYP-D3(BJ)": 2.42, "CCSD(T)": 2.17}, {"member": "e⁻ + GeH2Et → GeHEt + H⁻", "ωB97M-V": 1.55, "PBE0-D3(BJ)": 1.81, "r²SCAN-D4": 1.85, "B2GP-PLYP-D3(BJ)": 1.84, "CCSD(T)": 1.67}, {"member": "e⁻ + SnH2Et → SnHEt + H⁻", "ωB97M-V": 1.26, "PBE0-D3(BJ)": 1.43, "r²SCAN-D4": 1.46, "B2GP-PLYP-D3(BJ)": 1.41, "CCSD(T)": 1.28}, {"member": "e⁻ + PH2Et → PHEt + H⁻", "ωB97M-V": 2.71, "PBE0-D3(BJ)": 2.73, "r²SCAN-D4": 2.63, "B2GP-PLYP-D3(BJ)": 2.84, "CCSD(T)": 2.73}, {"member": "e⁻ + AsH2Et → AsHEt + H⁻", "ωB97M-V": 2.32, "PBE0-D3(BJ)": 2.43, "r²SCAN-D4": 2.35, "B2GP-PLYP-D3(BJ)": 2.51, "CCSD(T)": 2.38}, {"member": "e⁻ + SbH2Et → SbHEt + H⁻", "ωB97M-V": 2.04, "PBE0-D3(BJ)": 2.14, "r²SCAN-D4": 2.06, "B2GP-PLYP-D3(BJ)": 2.22, "CCSD(T)": 2.08}], "agreement": {"margin": 0.05, "all methods": {"on_each_member's_sign": {"agree": 10, "disagree": 0}, "on_each_pair's_order": {"agree": 40, "disagree": 2, "too_close_to_tell": 3}}, "PBE0-D3(BJ) against ωB97M-V": {"on_each_member's_sign": {"agree": 10, "disagree": 0}, "on_each_pair's_order": {"agree": 41, "disagree": 1, "too_close_to_tell": 3}, "mean_difference": 0.093, "mean_absolute_difference_as_percent_of_the_mean_size": 5.2, "mean_absolute_difference_in_changes_between_members_as_percent_of_their_mean_size": 20.0}, "r²SCAN-D4 against ωB97M-V": {"on_each_member's_sign": {"agree": 10, "disagree": 0}, "on_each_pair's_order": {"agree": 40, "disagree": 2, "too_close_to_tell": 3}, "mean_difference": 0.047, "mean_absolute_difference_as_percent_of_the_mean_size": 6.3, "mean_absolute_difference_in_changes_between_members_as_percent_of_their_mean_size": 27.7}, "B2GP-PLYP-D3(BJ) against ωB97M-V": {"on_each_member's_sign": {"agree": 10, "disagree": 0}, "on_each_pair's_order": {"agree": 41, "disagree": 0, "too_close_to_tell": 4}, "mean_difference": 0.193, "mean_absolute_difference_as_percent_of_the_mean_size": 8.3, "mean_absolute_difference_in_changes_between_members_as_percent_of_their_mean_size": 12.3}, "CCSD(T) against ωB97M-V": {"on_each_member's_sign": {"agree": 10, "disagree": 0}, "on_each_pair's_order": {"agree": 42, "disagree": 0, "too_close_to_tell": 3}, "mean_difference": 0.051, "mean_absolute_difference_as_percent_of_the_mean_size": 2.3, "mean_absolute_difference_in_changes_between_members_as_percent_of_their_mean_size": 8.1}}}, {"quantity": "the threshold at 0 K of dissociative ionisation, in eV", "methods_and_checks": ["A threshold is the least energy that an electron has to bring for the parts at rest, with no barrier or resonance calculated, and a negative one means that the step gives out energy. Single points in PySCF, in a triple-zeta basis with diffuse functions (quadruple zeta for CCSD(T)), on ωB97X-D3(BJ) structures, with a shared spin–orbit shift and, unless the value is vertical, zero-point energy. A member may never have been made. Each ion has the lowest form that any start reached. Other isomers weren't searched for, and may lie lower. The check that follows covers only the members that are marked as within it. On 16 measured thresholds of dissociative ionisation (of halomethanes, three hydrides and three carbonyls), ωB97M-V is off by a mean of 0.25 eV (2.1%), which passes the limit of 3% that was set beforehand, as do its trends."], "members": [{"member": "e⁻ + BH2Et → BHEt⁺ + H + 2 e⁻", "ωB97M-V": 11.19, "PBE0-D3(BJ)": 11.18, "r²SCAN-D4": 11.21, "B2GP-PLYP-D3(BJ)": 11.16, "CCSD(T)": 11.29}, {"member": "e⁻ + AlH2Et → AlHEt⁺ + H + 2 e⁻", "ωB97M-V": 10.03, "PBE0-D3(BJ)": 9.96, "r²SCAN-D4": 10.08, "B2GP-PLYP-D3(BJ)": 9.98, "CCSD(T)": 10.12}, {"member": "e⁻ + GaH2Et → GaHEt⁺ + H + 2 e⁻", "ωB97M-V": 9.69, "PBE0-D3(BJ)": 9.59, "r²SCAN-D4": 9.73, "B2GP-PLYP-D3(BJ)": 9.61, "CCSD(T)": 9.78}, {"member": "e⁻ + InH2Et → InHEt⁺ + H + 2 e⁻", "ωB97M-V": 9.16, "PBE0-D3(BJ)": 9.0, "r²SCAN-D4": 9.1, "B2GP-PLYP-D3(BJ)": 9.0, "CCSD(T)": 9.15}, {"member": "e⁻ + SiH2Et → SiHEt⁺ + H + 2 e⁻", "ωB97M-V": 10.81, "PBE0-D3(BJ)": 10.81, "r²SCAN-D4": 10.88, "B2GP-PLYP-D3(BJ)": 10.87, "CCSD(T)": 11.01}, {"member": "e⁻ + GeH2Et → GeHEt⁺ + H + 2 e⁻", "ωB97M-V": 10.47, "PBE0-D3(BJ)": 10.45, "r²SCAN-D4": 10.57, "B2GP-PLYP-D3(BJ)": 10.46, "CCSD(T)": 10.66}, {"member": "e⁻ + SnH2Et → SnHEt⁺ + H + 2 e⁻", "ωB97M-V": 9.87, "PBE0-D3(BJ)": 9.77, "r²SCAN-D4": 9.86, "B2GP-PLYP-D3(BJ)": 9.76, "CCSD(T)": 9.95}, {"member": "e⁻ + PH2Et → PHEt⁺ (rearranged) + H + 2 e⁻", "note": "PHEt⁺ has 1 new P–C contact at a bonding distance (2.10 Å). So this value isn't comparable with an intact ion's.", "ωB97M-V": 11.28, "PBE0-D3(BJ)": 11.23, "r²SCAN-D4": 11.3, "B2GP-PLYP-D3(BJ)": 11.32, "CCSD(T)": 11.42}, {"member": "e⁻ + AsH2Et → AsHEt⁺ + H + 2 e⁻", "ωB97M-V": 10.95, "PBE0-D3(BJ)": 10.9, "r²SCAN-D4": 10.99, "B2GP-PLYP-D3(BJ)": 10.95, "CCSD(T)": 11.07}, {"member": "e⁻ + SbH2Et → SbHEt⁺ + H + 2 e⁻", "ωB97M-V": 10.51, "PBE0-D3(BJ)": 10.43, "r²SCAN-D4": 10.51, "B2GP-PLYP-D3(BJ)": 10.45, "CCSD(T)": 10.54}], "agreement": {"margin": 0.05, "all methods": {"on_each_member's_sign": {"agree": 10, "disagree": 0}, "on_each_pair's_order": {"agree": 43, "disagree": 0, "too_close_to_tell": 2}}, "PBE0-D3(BJ) against ωB97M-V": {"on_each_member's_sign": {"agree": 10, "disagree": 0}, "on_each_pair's_order": {"agree": 43, "disagree": 0, "too_close_to_tell": 2}, "mean_difference": -0.064, "mean_absolute_difference_as_percent_of_the_mean_size": 0.6, "mean_absolute_difference_in_changes_between_members_as_percent_of_their_mean_size": 6.9}, "r²SCAN-D4 against ωB97M-V": {"on_each_member's_sign": {"agree": 10, "disagree": 0}, "on_each_pair's_order": {"agree": 44, "disagree": 0, "too_close_to_tell": 1}, "mean_difference": 0.027, "mean_absolute_difference_as_percent_of_the_mean_size": 0.4, "mean_absolute_difference_in_changes_between_members_as_percent_of_their_mean_size": 6.2}, "B2GP-PLYP-D3(BJ) against ωB97M-V": {"on_each_member's_sign": {"agree": 10, "disagree": 0}, "on_each_pair's_order": {"agree": 44, "disagree": 0, "too_close_to_tell": 1}, "mean_difference": -0.04, "mean_absolute_difference_as_percent_of_the_mean_size": 0.6, "mean_absolute_difference_in_changes_between_members_as_percent_of_their_mean_size": 9.6}, "CCSD(T) against ωB97M-V": {"on_each_member's_sign": {"agree": 10, "disagree": 0}, "on_each_pair's_order": {"agree": 44, "disagree": 0, "too_close_to_tell": 1}, "mean_difference": 0.103, "mean_absolute_difference_as_percent_of_the_mean_size": 1.0, "mean_absolute_difference_in_changes_between_members_as_percent_of_their_mean_size": 9.1}}}, {"quantity": "the threshold at 0 K of dissociative attachment, with the electron on what remains, in eV", "methods_and_checks": ["A threshold is the least energy that an electron has to bring for the parts at rest, with no barrier or resonance calculated, and a negative one means that the step gives out energy. Single points in PySCF, in a triple-zeta basis with diffuse functions (quadruple zeta for CCSD(T)), on ωB97X-D3(BJ) structures, with a shared spin–orbit shift and, unless the value is vertical, zero-point energy. A member may never have been made. Each ion has the lowest form that any start reached. Other isomers weren't searched for, and may lie lower. Thresholds of attachment aren't checked against measurements."], "members": [{"member": "e⁻ + BH2Et → BHEt⁻ + H", "note": "The methods disagree on the spin of BHEt⁻: the triplet is lower in r²SCAN-D4, by up to 0.13 eV. The relaxed BHEt⁻ is taken as the singlet in every method.", "ωB97M-V": 4.28, "PBE0-D3(BJ)": 4.23, "r²SCAN-D4": 4.24, "B2GP-PLYP-D3(BJ)": 4.32, "CCSD(T)": 4.2}, {"member": "e⁻ + AlH2Et → AlHEt⁻ + H", "ωB97M-V": 2.62, "PBE0-D3(BJ)": 2.48, "r²SCAN-D4": 2.57, "B2GP-PLYP-D3(BJ)": 2.63, "CCSD(T)": 2.54}, {"member": "e⁻ + GaH2Et → GaHEt⁻ + H", "ωB97M-V": 2.32, "PBE0-D3(BJ)": 2.27, "r²SCAN-D4": 2.3, "B2GP-PLYP-D3(BJ)": 2.34, "CCSD(T)": 2.31}, {"member": "e⁻ + InH2Et → InHEt⁻ + H", "ωB97M-V": 1.75, "PBE0-D3(BJ)": 1.65, "r²SCAN-D4": 1.65, "B2GP-PLYP-D3(BJ)": 1.65, "CCSD(T)": 1.66}, {"member": "e⁻ + SiH2Et → SiHEt⁻ + H", "ωB97M-V": 2.08, "PBE0-D3(BJ)": 2.05, "r²SCAN-D4": 2.09, "B2GP-PLYP-D3(BJ)": 2.15, "CCSD(T)": 2.07}, {"member": "e⁻ + GeH2Et → GeHEt⁻ + H", "ωB97M-V": 1.56, "PBE0-D3(BJ)": 1.51, "r²SCAN-D4": 1.52, "B2GP-PLYP-D3(BJ)": 1.56, "CCSD(T)": 1.56}, {"member": "e⁻ + SnH2Et → SnHEt⁻ + H", "ωB97M-V": 1.07, "PBE0-D3(BJ)": 0.98, "r²SCAN-D4": 0.99, "B2GP-PLYP-D3(BJ)": 0.98, "CCSD(T)": 1.0}, {"member": "e⁻ + PH2Et → PHEt⁻ + H", "ωB97M-V": 2.49, "PBE0-D3(BJ)": 2.44, "r²SCAN-D4": 2.44, "B2GP-PLYP-D3(BJ)": 2.47, "CCSD(T)": 2.44}, {"member": "e⁻ + AsH2Et → AsHEt⁻ + H", "ωB97M-V": 2.11, "PBE0-D3(BJ)": 2.08, "r²SCAN-D4": 2.09, "B2GP-PLYP-D3(BJ)": 2.09, "CCSD(T)": 2.07}, {"member": "e⁻ + SbH2Et → SbHEt⁻ + H", "ωB97M-V": 1.67, "PBE0-D3(BJ)": 1.64, "r²SCAN-D4": 1.66, "B2GP-PLYP-D3(BJ)": 1.65, "CCSD(T)": 1.63}], "agreement": {"margin": 0.05, "all methods": {"on_each_member's_sign": {"agree": 10, "disagree": 0}, "on_each_pair's_order": {"agree": 42, "disagree": 0, "too_close_to_tell": 3}}, "PBE0-D3(BJ) against ωB97M-V": {"on_each_member's_sign": {"agree": 10, "disagree": 0}, "on_each_pair's_order": {"agree": 42, "disagree": 0, "too_close_to_tell": 3}, "mean_difference": -0.062, "mean_absolute_difference_as_percent_of_the_mean_size": 2.8, "mean_absolute_difference_in_changes_between_members_as_percent_of_their_mean_size": 4.2}, "r²SCAN-D4 against ωB97M-V": {"on_each_member's_sign": {"agree": 10, "disagree": 0}, "on_each_pair's_order": {"agree": 43, "disagree": 0, "too_close_to_tell": 2}, "mean_difference": -0.04, "mean_absolute_difference_as_percent_of_the_mean_size": 1.9, "mean_absolute_difference_in_changes_between_members_as_percent_of_their_mean_size": 4.1}, "B2GP-PLYP-D3(BJ) against ωB97M-V": {"on_each_member's_sign": {"agree": 10, "disagree": 0}, "on_each_pair's_order": {"agree": 43, "disagree": 0, "too_close_to_tell": 2}, "mean_difference": -0.011, "mean_absolute_difference_as_percent_of_the_mean_size": 1.8, "mean_absolute_difference_in_changes_between_members_as_percent_of_their_mean_size": 6.5}, "CCSD(T) against ωB97M-V": {"on_each_member's_sign": {"agree": 10, "disagree": 0}, "on_each_pair's_order": {"agree": 43, "disagree": 0, "too_close_to_tell": 2}, "mean_difference": -0.047, "mean_absolute_difference_as_percent_of_the_mean_size": 2.1, "mean_absolute_difference_in_changes_between_members_as_percent_of_their_mean_size": 4.2}}}]}